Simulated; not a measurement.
{"formula": "Hf5Bi", "space_group": "Cmmm", "property": "electric field gradients and quadrupole couplings", "method": {"name": "r²SCAN", "program": "dft", "known_error": "In our tests on 74 crystals, 83 quadrupole couplings of various elements lay typically 10% from the measured ones, and within 25% four times in five, though small ones can be far off."}, "notes": ["The gradients are for atoms at rest. Vzz is the tensor's principal value of largest size. A coupling is the size of eQVzz/h, for the isotope's tabulated quadrupole moment Q (Stone, IAEA, INDC(NDS)-0833, 2021, and for Bi arXiv:2503.19488). A site's number counts its element's sites in the structure's order. The gradients are calculated with harder PAW data than usual, which can change the gradients at elements other than Bi by about a tenth.", "Spin–orbit coupling is left out, which can move the gradients at and beside Hf and Bi. In our tests it moved some heavy elements' by next to nothing, and Bi's in Bi₂Se₃ by over half."], "caution": "Some of these results are doubtful; see the notes after them.", "structure": {"cell": {"a": 4.384, "b": 14.223, "c": 4.334}, "sites": [["Hf", "2a", 0, 0, 0], ["Hf", "4i", 0, 0.329, 0], ["Hf", "4j", 0, 0.1731, 0.5], ["Bi", "2c", 0.5, 0, 0.5]], "relaxed_in": "r²SCAN", "starting_structure": "a calculated one from the Alexandria database"}, "values": {"sites": {"Hf1": {"Vzz_1e21_V_per_m2": -47.0, "asymmetry": 0.01, "isotope": "177Hf", "quadrupole_coupling_size_MHz": 3827, "highest_NQR_line_MHz": 820}, "Hf2": {"Vzz_1e21_V_per_m2": -13.0, "asymmetry": 0.35, "isotope": "177Hf", "quadrupole_coupling_size_MHz": 1056, "highest_NQR_line_MHz": 223}, "Hf3": {"Vzz_1e21_V_per_m2": 10.9, "asymmetry": 0.31, "isotope": "177Hf", "quadrupole_coupling_size_MHz": 885, "highest_NQR_line_MHz": 188}, "Bi": {"Vzz_1e21_V_per_m2": 9.55, "asymmetry": 0.15, "Vzz_axis": "along b", "isotope": "209Bi", "quadrupole_coupling_size_MHz": 97.4, "highest_NQR_line_MHz": 16.2}}}, "ground_state": {"method": "r²SCAN", "program": "dft", "energy_above_hull_meV_per_atom": 51, "magnetic_order": "none"}, "notes_on_the_results": {"notes": ["By Löwdin's projections, Bi's p orbital along the axis of Vzz holds 1.21 electrons, and the two across it 1.22 each on average. These counts move charge from anions to cations, so they compare only between sites with like neighbours, and to about 0.03 electron. In our tests an imbalance of under 0.2 electron followed the gradient poorly.", "At Hf1, Hf2 and Hf3, a coarser mesh of k-points may change the gradient by up to a quarter, or by 0.04 × 10²¹ V/m² where it is small."]}, "run_times": {"this_property": ["r²SCAN single point with electric field gradients (6 atoms, 2,940 k-points, 800 eV cutoff): 2.3 min on 16 vCPUs (Intel Xeon).", "r²SCAN single point with electric field gradients (6 atoms, 1,350 k-points, 800 eV cutoff): 5.3 min on 4 vCPUs (Intel Xeon).", "r²SCAN single point (6 atoms, 672 k-points): 98 s on 4 vCPUs (Intel Xeon).", "Together these used 64 vCPU-minutes."]}}